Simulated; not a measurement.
{"formula": "LaNi3Ir2", "space_group": "P6/mmm", "property": "relaxed structure and formation energy", "method": {"name": "r²SCAN", "program": "dft", "known_error": "On alloys and other crystals with few anions or none in our tests, it missed measured formation enthalpies by 0.05 eV per atom and volumes by 1.5% on average. Its competing phases and elements may have used any of our builds. Put on one zero, their energies agreed within 0.13 meV per atom in nine of ten, but about one magnetic run in fifty ended in another state."}, "notes": ["A learned potential took the relaxation's first steps, and DFT finished it. No distortion of lower symmetry was looked for, except any that an order of spins or orbitals brings, so the crystal may be unstable against one.", "The values with spin–orbit coupling rest on a further run, with no atom moved. All the others leave it out.", "The hull is built from a list of measured and predicted phases of these elements, in the same method. Most of those were relaxed by a learned potential and then loosely by DFT, which in a few left the potential's cell as it was.", "In our tests the cohesive energies of 22 transition metals missed by 0.4 eV per atom on average, and a compound carries its elements' errors in proportion.", "The states at the Fermi level are averaged over about 0.1 eV.", "A label such as La1 counts that element's sites, in the structure's order.", "The formation energy is relative to double hcp La, ferromagnetic fcc Ni and fcc Ir."], "values": {"formation_energy_eV_per_atom": -0.404, "energy_above_hull_meV_per_atom": 0, "cohesive_energy_eV_per_atom": 5.76, "band_gap_eV": 0.0, "states_at_fermi_level_per_eV_per_atom": 0.72, "unenhanced_sommerfeld_coefficient_mJ_per_K2_per_mol_of_atoms": 1.7, "density_g_per_cm3": 12.54, "volume_Å3_per_atom": 15.43, "magnetic_order": "none", "formation_energy_with_spin_orbit_eV_per_atom": -0.41, "band_gap_with_spin_orbit_eV": 0.0, "states_at_fermi_level_with_spin_orbit_per_eV_per_atom": 0.75, "dimensions_of_bonding": 3, "is_polar": false, "nearest_neighbours_Å": {"Ni–Ni": 2.45, "Ni–Ir": 2.52, "La–Ni": 2.94}, "neighbours": {"La1": "6 Ni at 3.06 Å, 12 Ir at 3.26 Å and 2 La at 4.01 Å", "La2": "12 Ni (6 at 2.94 and 6 at 3.27 Å), 6 Ir at 3.27 Å and 2 La at 4.01 Å", "Ni1": "4 Ni at 2.45 Å, 4 Ir at 2.59 Å and 4 La at 3.27 Å [icosahedron]", "Ni2": "5 Ni (2 at 2.45, 1 at 2.82 and 2 at 3.06 Å), 4 Ir at 2.52 Å and 3 La (2 at 2.94 and 1 at 3.06 Å)", "Ir": "6 Ni (4 at 2.52 and 2 at 2.59 Å), 2 Ir at 2.57 Å and 4 La (2 at 3.26 and 2 at 3.27 Å) [icosahedron]"}, "lowest_mixture_of_other_formulas": [{"formula": "LaIr2", "space_group": "Fd-3m", "share_of_atoms": 0.5, "formation_energy_eV_per_atom": -0.781, "structure_is_from": "the Materials Project"}, {"formula": "Ni", "share_of_atoms": 0.5}], "energy_above_that_mixture_meV_per_atom": -13}, "structure": {"cell": {"a": 8.944, "c": 4.01}, "sites": [["La", "1a", 0, 0, 0], ["La", "2c", "1/3", "2/3", 0], ["Ni", "3g", 0.5, 0, 0.5], ["Ni", "6j", 0.3423, 0, 0], ["Ir", "6m", 0.1662, 0.3324, 0.5]], "relaxed_in": "r²SCAN", "before_relaxation": {"source": "a guess, made by putting other elements into another crystal's structure, and relaxing or resizing it with learned potentials", "space_group": "P6/mmm", "cell": {"a": 8.938, "c": 4.021}, "sites": [["La", "1a", 0, 0, 0], ["La", "2c", "1/3", "2/3", 0], ["Ni", "3g", 0.5, 0, 0.5], ["Ni", "6j", 0.3433, 0, 0], ["Ir", "6m", 0.1668, 0.3336, 0.5]]}}, "notes_on_the_results": {"notes": ["Another structure of this formula, one built by analogy with a form of LaNi₃Rh₂, in space group Cmmm, lies 14 meV per atom above the crystal.", "The relaxed crystal is itself among the listed phases, one built by analogy with a form of LaIr₂Zn₃.", "No lower state came from starting with parallel or opposed spins."]}, "run_times": {"relaxation_and_ground_state": ["The learned potential PET-OMat, first guess at the structure, which DFT may not use (18 atoms): 11 s on 4 vCPUs (AMD EPYC).", "r²SCAN single point, 3 runs (18 atoms): from 19 s (250 k-points, light settings) to 69 s (432 k-points) on 4 vCPUs, summing to 2.0 min.", "r²SCAN single point, 6 runs (spin-polarised, light settings): from 12 s (18 atoms, 250 k-points) to 87 s (36 atoms, 5×5×5 k-mesh) on 16 vCPUs (AMD EPYC), summing to 3.5 min.", "r²SCAN relaxation (18 atoms, 225 k-points, 4 steps): 11 s on 16 vCPUs (AMD EPYC).", "r²SCAN single point with band energies (18 atoms, 250 k-points, bands at 98 k-points): 22 s on 16 vCPUs (AMD EPYC).", "r²SCAN single point with density of states (18 atoms, 112 k-points, 896-point k-mesh for the density of states): 13 s on 16 vCPUs (AMD EPYC).", "r²SCAN+SOC single point with density of states (18 atoms, 112 k-points, 896-point k-mesh for the density of states): 50 s on 16 vCPUs (AMD EPYC).", "Together these used 91 vCPU-minutes."]}}